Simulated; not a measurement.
{"formula": "Na3LaPu2S6", "space_group": "C2/m", "property": "band gap", "method": {"name": "HSE06, without phonons or spin–orbit coupling", "program": "dft", "known_error": "We have no test on such magnets, and in our tests on four magnetic dioxides of actinides HSE06 missed the measured gap by 0.3 eV on average."}, "notes": ["The least direct gap is taken within one spin.", "Spin–orbit coupling, which is left out, splits a partly filled f shell, and may change this gap markedly.", "Coordinates of k are in the reciprocal axes of the conventional cell.", "The remaining notes are on the crystal's structure and ground state.", "A partly filled 5f shell has several states in r²SCAN, and a calculation can end in one that is up to 0.1 eV per atom above the lowest, with another gap and another ranking of the magnetic orders.", "r²SCAN puts the filled 5f levels of plutonium too high and the empty ones too low, so the real gap may be much wider than r²SCAN's.", "r²SCAN can choose the wrong magnetic order, or give one to a crystal that really has none."], "caution": "The crystal's structure or ground state is in some doubt; see the notes after the results.", "structure": {"cell": {"a": 7.191, "b": 12.375, "c": 7.013, "beta": 109.93}, "sites": [["Na", "2a", 0, 0, 0], ["Na", "4g", 0, 0.3329, 0], ["La", "2d", 0, 0.5, 0.5], ["Pu", "4h", 0, 0.1667, 0.5], ["S", "4i", 0.2374, 0, 0.7335], ["S", "8j", 0.2476, 0.3295, 0.7327]], "relaxed_in": "r²SCAN", "starting_structure": "a calculated one from the Alexandria database"}, "values": {"band_gap_eV": 2.09, "gap_type": "indirect", "valence_top_at": "Γ", "conduction_bottom_at": "zone-boundary point k = (0, 1, 0)", "least_direct_gap_eV": 2.47, "least_direct_gap_at": "Γ", "band_gap_with_spin_orbit_eV": null}, "ground_state": {"method": "r²SCAN", "program": "dft", "energy_above_hull_meV_per_atom": 1, "band_gap_eV": 0.71, "band_gap_with_spin_orbit_eV": 0.67, "magnetic_order": "ferromagnetic", "kind_of_order_is_decided_in_this_method": false}, "notes_on_the_results": {"notes": ["Both edges belong to the majority spin.", "HSE06 with spin–orbit coupling isn't set up here for magnets. The change that the coupling makes in r²SCAN would leave a gap of 2.05 eV, but what it does to this partly filled shell there needn't hold in HSE06.", "The remaining notes are on the crystal's structure and ground state.", "The ground state's moments on plutonium are the spins alone, without the orbital moments that spin–orbit coupling brings. The real moments on plutonium, and their order, may be quite different, or they may vanish.", "The magnetic order is undecided, since the lowest states are too close to rank with confidence.", "The gap depends on the order: in r²SCAN and on the same k-points, another state, with opposed spins and no net moment, has a gap that is 0.22 eV wider."]}, "run_times": {"this_property": ["HSE06 single point with band energies, 2 runs (12 atoms, 3×3×3 k-mesh, bands at 5 k-points, spin-polarised): 3.6 to 6.3 min each on 16 vCPUs (Intel Xeon).", "PBEsol+U single point, 2 runs (12 atoms, 8 k-points, spin-polarised): 10 to 22 s each on 4 vCPUs (Intel Xeon).", "PBEsol+U search for the lowest filling of the orbitals (12 atoms, 8 k-points, spin-polarised, light settings): 57 s on 4 vCPUs (Intel Xeon).", "Together these used 2.8 vCPU-hours."]}}